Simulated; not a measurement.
{"conductor": "TiAl (L10)", "space_group": "P4/mmm (123)", "shape": "a free-standing (111) film", "atoms_in_the_bare_cut's_repeat": "Al8Ti8", "nominal_thickness_nm_at_r²SCAN's_lattice": 1.85, "series": ["The (111) films of TiAl (L10)", "Conductors' bare films of about 1.8 nm in thickness"], "about": "The ballistic conductance counts the channels that are open along the current, with the atoms at rest. It's the most that this perfect periodic structure could pass, with ideal contacts, and isn't a resistivity: a real line conducts far less once it's longer than a mean free path, and roughness can scatter its surface's states most.", "method": "Plane-wave PAW DFT in VASP, in r²SCAN, PBEsol and RPBE, at 450 eV, with the datasets Al and Ti_pv, about 15 Å of vacuum and no dipole correction. The structure is r²SCAN's, and in PBEsol and RPBE it's scaled evenly to that method's own bulk volume, without being relaxed again. The self-consistent run, which gives the work function, has a Gaussian smearing of 0.06 eV, and k-points that span 60 Å or more. In its fixed potential we took the bands and their slopes at 160 k-points in r²SCAN. Our own script then continued each level linearly across its cell of that mesh, found the chemical potential at 300 K, and averaged the number of open channels over the electrons' energies. The bulk's values are calculated likewise, along the same direction. The nominal thickness is that of a layer that holds the conductor's atoms at the bulk's mean volume for an atom. The excess energy is at 0 K, over as much of the bulk crystal as its atoms make. 1 fΩ m² is 10⁻¹⁵ Ω m², and one quantum is 77.5 µS.", "structure_found_by": "It's a flat cut through the crystal. It keeps r²SCAN's bulk lattice along its plane, in the shortest repeat. PBEsol relaxed all its atoms, both as cut and from a shaken start with no symmetry. The shaken one ended no lower, to within 6 meV, so r²SCAN then relaxed the other. Longer repeats and other packings weren't searched, so it needn't be the lowest form, and a real film might reconstruct or break up. r²SCAN's relaxation has 0.1 eV of smearing, and k-points that span 40 Å or more. With those it also tried a start with parallel moments and one with mixed signs, and larger moments where a start didn't settle. The cell is 0.233 eV lower with moments, so it was relaxed again with them, and the other methods start from those. Each method's final run also started from larger moments, whose state is taken, with no further relaxation, if it's over 3 meV lower. Another magnetic order may be lower still.", "tests": "Our sums gave free electrons' exact conductance within 1% in one, two and three dimensions, but they can miscount at a node or a small gap, usually upwards, unless the mesh there is very fine. Several metals' bulk conductances are within about 1% of those that a second code, our DFT code, gave by another method, and CoSi's and CuAl2's within 3%. A finer mesh moved most tested bulks' by at most about 1%. In seven films, of Cu, Ru, Mo, NiAl, MoP, CoSi and NbAs, a cutoff of 600 eV, 5 Å more vacuum, denser k-points or a finer mesh for the bands moved r²SCAN's conductance by at most 1.1%, its excess energy by 0.4% and its work function by 0.03 eV (0.7%). ", "lab_check": "The conductance hasn't been checked against measurements. The work functions missed our check, on 24 clean faces of ten elements, in films of 1.5 nm or more, against Derry, Kern and Worth's recommended values (as arXiv:1902.07811 quotes them). On average r²SCAN's were 0.28 eV (5.9%) off, PBEsol's 0.20 eV (4.2%) and RPBE's 0.41 eV (8.7%), mostly too low, where our mark was 5%. Their changes between faces were 38 to 43% off, against a mark of 35%, though about 89% had the right sign.", "doubts": ["Its planes and directions are indexed in the four-atom, face-centred cell.", "Some of these results are doubtful; see the notes after them."], "results": {"r²SCAN": {"ballistic_conductance_along": {"[1-10]": {"in_quanta_of_2e2_over_h_per_nm_of_width": 9.91, "per_area_of_the_cross_section_per_fOhm_m2": 0.415, "the_bulk's_per_fOhm_m2": 0.841, "over_the_bulk's": 0.493, "quanta_with_the_chemical_potential_shifted_by_eV": {"-0.2": 12.1, "-0.1": 10.7, "+0.1": 9.73, "+0.2": 10.3}, "percent_in_the_up_spin": 39, "conductivity_over_the_bulk's_if_all_states_had_one_lifetime": 0.35}, "[11-2]": {"in_quanta_of_2e2_over_h_per_nm_of_width": 11.0, "per_area_of_the_cross_section_per_fOhm_m2": 0.461, "the_bulk's_per_fOhm_m2": 0.796, "over_the_bulk's": 0.58, "quanta_with_the_chemical_potential_shifted_by_eV": {"-0.2": 11.0, "-0.1": 11.2, "+0.1": 11.0, "+0.2": 11.3}, "percent_in_the_up_spin": 53, "conductivity_over_the_bulk's_if_all_states_had_one_lifetime": 0.451}}, "density_of_states_at_the_chemical_potential_per_eV_and_atom_of_the_conductor": 0.607, "the_bulk's_density_of_states": 0.778, "work_function_eV": 4.36, "excess_energy_eV_per_atom": 0.182, "excess_energy_per_nominal_surface_J_m2": 1.68, "moments_in_the_atoms'_spheres_muB": {"least": -0.7, "most": 1.13, "sum": 1.82}}, "PBEsol": {"lengths_scaled_by": 0.9942, "ballistic_conductance_along": {"[1-10]": {"in_quanta_of_2e2_over_h_per_nm_of_width": 14.2, "per_area_of_the_cross_section_per_fOhm_m2": 0.599, "the_bulk's_per_fOhm_m2": 0.887, "over_the_bulk's": 0.676, "quanta_with_the_chemical_potential_shifted_by_eV": {"-0.2": 14.8, "-0.1": 14.8, "+0.1": 13.6, "+0.2": 12.4}, "percent_in_the_up_spin": 46, "conductivity_over_the_bulk's_if_all_states_had_one_lifetime": 0.457}, "[11-2]": {"in_quanta_of_2e2_over_h_per_nm_of_width": 12.1, "per_area_of_the_cross_section_per_fOhm_m2": 0.508, "the_bulk's_per_fOhm_m2": 0.84, "over_the_bulk's": 0.605, "quanta_with_the_chemical_potential_shifted_by_eV": {"-0.2": 12.2, "-0.1": 12.2, "+0.1": 11.8, "+0.2": 11.5}, "percent_in_the_up_spin": 53, "conductivity_over_the_bulk's_if_all_states_had_one_lifetime": 0.356}}, "density_of_states_at_the_chemical_potential_per_eV_and_atom_of_the_conductor": 1.01, "the_bulk's_density_of_states": 0.891, "work_function_eV": 4.39, "excess_energy_eV_per_atom": 0.203, "excess_energy_per_nominal_surface_J_m2": 1.89, "moments_in_the_atoms'_spheres_muB": {"least": -0.01, "most": 0.48, "sum": 1.08}}, "RPBE": {"lengths_scaled_by": 1.0112, "ballistic_conductance_along": {"[1-10]": {"in_quanta_of_2e2_over_h_per_nm_of_width": 12.3, "per_area_of_the_cross_section_per_fOhm_m2": 0.508, "the_bulk's_per_fOhm_m2": 0.842, "over_the_bulk's": 0.603, "quanta_with_the_chemical_potential_shifted_by_eV": {"-0.2": 14.3, "-0.1": 14.1, "+0.1": 11.5, "+0.2": 11.9}, "percent_in_the_up_spin": 47, "conductivity_over_the_bulk's_if_all_states_had_one_lifetime": 0.429}, "[11-2]": {"in_quanta_of_2e2_over_h_per_nm_of_width": 11.3, "per_area_of_the_cross_section_per_fOhm_m2": 0.469, "the_bulk's_per_fOhm_m2": 0.798, "over_the_bulk's": 0.588, "quanta_with_the_chemical_potential_shifted_by_eV": {"-0.2": 12.1, "-0.1": 12.0, "+0.1": 10.8, "+0.2": 11.3}, "percent_in_the_up_spin": 56, "conductivity_over_the_bulk's_if_all_states_had_one_lifetime": 0.394}}, "density_of_states_at_the_chemical_potential_per_eV_and_atom_of_the_conductor": 0.876, "the_bulk's_density_of_states": 0.905, "work_function_eV": 4.19, "excess_energy_eV_per_atom": 0.171, "excess_energy_per_nominal_surface_J_m2": 1.54, "moments_in_the_atoms'_spheres_muB": {"least": -0.08, "most": 0.92, "sum": 2.06}}}, "agreement_on_the_conductance_per_area": {"[1-10]": {"range_across_methods_as_percent_of_their_mean": 36, "it_is": "below the bulk's in every method"}, "[11-2]": {"range_across_methods_as_percent_of_their_mean": 10, "it_is": "below the bulk's in every method"}}, "inside_the_film": {"about": "In r²SCAN. The shares of the conductance along [1-10] weigh each state by its projections on the atoms' spheres, which favour d orbitals.", "layers": 8, "spacings_of_the_top_layers_in_the_bulk_and_here_A": [[2.312, 2.305], [2.312, 2.313], [2.312, 2.316]], "percent_of_the_conductance_by_layer_from_the_top": [["AlTi", 10.6], ["AlTi", 14.7], ["AlTi", 10.4], ["AlTi", 14.3], ["AlTi", 14.3], ["AlTi", 10.4], ["AlTi", 14.7], ["AlTi", 10.6]]}, "structure_in_r²SCAN": {"repeat_A": [[2.8119, 0.0, 0.0], [0.0, 4.9412, 0.0]], "currents'_directions": {"[1-10]": [1.0, 0.0, 0.0], "[11-2]": [0.0, 1.0, 0.0]}, "atoms_A": [["Al", 2.812, 0.417, 7.437], ["Ti", 1.406, 2.866, 7.594], ["Al", 2.812, 1.916, 9.81], ["Ti", 1.406, -0.566, 9.831], ["Al", 2.812, 3.507, 12.138], ["Ti", 1.406, 1.039, 12.129], ["Al", 2.812, 0.137, 14.447], ["Ti", 1.406, 2.604, 14.451], ["Al", 2.812, 1.745, 16.753], ["Ti", 1.406, -0.722, 16.749], ["Al", 2.812, 3.315, 19.062], ["Ti", 1.406, 0.843, 19.071], ["Al", 2.812, -0.034, 21.39], ["Ti", 1.406, 2.448, 21.369], ["Al", 2.812, 1.465, 23.763], ["Ti", 1.406, -0.984, 23.606]], "their_moments_muB": [-0.01, 1.13, -0.01, 0.28, 0.01, -0.69, 0.0, 0.2, 0.0, 0.2, 0.01, -0.69, -0.01, 0.28, -0.01, 1.13]}, "notes_on_the_results": {"doubts": ["A start with moments didn't settle or gave no result, so a lower magnetic state may be missed.", "It has moments in r²SCAN, unlike the bulk in these runs. r²SCAN tends to overestimate a metal's moments, so they may be too large or spurious.", "The methods differ by over half on the largest moment, which is part of their spread."]}, "run_times": ["r²SCAN relaxation of a bulk crystal, in VASP (2 atoms): 24 s on 16 vCPUs (AMD EPYC).", "r²SCAN bands of a bulk crystal, in VASP (2 atoms): 629 s on 16 vCPUs (Intel Xeon).", "PBEsol relaxation of a bulk crystal, in VASP, 2 runs (2 atoms): 21 to 22 s each on 16 vCPUs (AMD EPYC).", "PBEsol bands of a bulk crystal, in VASP (2 atoms): 284 s on 16 vCPUs (AMD EPYC).", "RPBE relaxation of a bulk crystal, in VASP, 2 runs (2 atoms): 9 to 23 s each on 16 vCPUs (AMD EPYC).", "RPBE bands of a bulk crystal, in VASP (2 atoms): 62 s on 16 vCPUs (AMD EPYC).", "PBEsol relaxation of a film, in VASP, 2 runs (16 atoms): 431 to 737 s each on 16 vCPUs (AMD EPYC).", "r²SCAN relaxation of a film, in VASP, 2 runs (16 atoms): 2,476 to 2,908 s each on 16 vCPUs (AMD EPYC).", "r²SCAN single point of a film, in VASP, 4 runs (16 atoms): 1,855 to 18,362 s each on 16 vCPUs (AMD EPYC, Intel Xeon).", "single point or bands in VASP, with no result as it passed its time limit: 43,204 s on 16 vCPUs (Intel Xeon).", "r²SCAN single point of a film, in VASP (16 atoms): 4,514 s on 32 vCPUs (Intel Xeon).", "r²SCAN relaxation of a film, in VASP, which ended unfinished (16 atoms): 10,606 s on 16 vCPUs (AMD EPYC).", "r²SCAN bands of a film, in VASP (16 atoms): 3,910 s on 16 vCPUs (Intel Xeon).", "r²SCAN single point of a bulk crystal, in VASP (2 atoms): 210 s on 16 vCPUs (AMD EPYC).", "PBEsol bands of a film, in VASP (16 atoms): 1,920 s on 16 vCPUs (AMD EPYC).", "PBEsol single point of a film, in VASP (16 atoms): 845 s on 16 vCPUs (AMD EPYC).", "PBEsol single point of a bulk crystal, in VASP (2 atoms): 55 s on 16 vCPUs (AMD EPYC).", "RPBE bands of a film, in VASP (16 atoms): 1,864 s on 16 vCPUs (AMD EPYC).", "RPBE single point of a film, in VASP (16 atoms): 1,152 s on 16 vCPUs (AMD EPYC).", "RPBE single point of a bulk crystal, in VASP (2 atoms): 95 s on 16 vCPUs (Intel Xeon)."]}